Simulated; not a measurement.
{"material": "amorphous C₅₁H₄₉ at 2.168 g/cm³", "nominal_atomic_percent": {"C": 51.0, "H": 49.0}, "how_its_cells_were_made": "Learned potentials (NEPs) cooled 6 melts of about 151 atoms (starting temperature 4000 K) at 8.8 to 35 K/ps, at the stated density. Of several coolings of each, the amorphous one of lowest energy was annealed by the learned potential PET-MAD. The amorphous ones were 6 from NEP89. VASP, in r²SCAN+rVV10 without spin, then relaxed each glass's atoms at 0 K. Springs hindered gas molecules from forming while it was hot. The density is an input. So fast a quench leaves far more dangling bonds than a real film has, and the composition may really crystallise or unmix.", "cell": "Number 3 of 6. One cell's values scatter about the glass's.", "atoms_in_the_cell": {"C": 77, "H": 74}, "structure": {"method": "A learned potential's quench, last relaxed in r²SCAN+rVV10 by our DFT code.", "cubic_cell_side_angstrom": 9.148, "positions_angstrom": {"C": [[7.24, 8.12, 5.37], [6.64, 2.17, 8.0], [7.87, 2.06, 7.08], [7.78, 9.0, 4.32], [3.9, 7.82, 8.26], [0.69, 2.97, 3.28], [5.17, 2.8, 1.31], [8.65, 0.79, 7.23], [1.57, 5.74, 7.25], [9.04, 8.46, 3.84], [1.28, 5.84, 8.69], [7.19, 4.26, 0.2], [1.35, 5.42, 2.44], [8.75, 3.26, 7.09], [1.77, 1.58, 7.19], [4.13, 4.41, 6.47], [4.1, 7.0, 1.43], [3.62, 4.92, 5.32], [1.93, 1.43, 8.53], [3.91, 2.77, 8.4], [9.05, 4.93, 4.53], [1.45, 0.48, 0.45], [7.77, 6.89, 5.54], [4.47, 0.61, 1.24], [8.93, 2.76, 1.02], [3.57, 6.33, 5.06], [2.2, 8.41, 5.16], [4.52, 7.75, 2.64], [5.35, 0.46, 0.07], [6.26, 3.57, 8.4], [5.2, 5.13, 2.55], [2.61, 2.6, 9.14], [4.94, 3.54, 0.02], [2.7, 2.34, 1.47], [7.39, 6.17, 6.76], [5.29, 2.55, 4.56], [6.53, 5.58, 3.03], [6.11, 8.56, 6.15], [7.11, 7.16, 7.85], [0.72, 6.81, 2.39], [7.93, 7.96, 1.39], [4.78, 6.98, 5.42], [4.85, 8.49, 5.32], [7.28, 1.91, 5.7], [8.98, 6.94, 1.15], [1.91, 8.11, 0.68], [1.64, 1.25, 1.77], [4.58, 5.75, 1.36], [0.83, 7.19, 0.04], [2.49, 2.63, 6.5], [8.57, 6.31, 4.52], [1.26, 8.5, 6.34], [2.43, 7.0, 4.86], [1.12, 0.04, 4.11], [0.41, 4.46, 3.18], [3.51, 0.07, 5.45], [0.37, 2.04, 2.17], [0.54, 1.19, 4.96], [7.55, 3.27, 1.28], [3.31, 7.7, 0.42], [1.77, 7.92, 2.17], [6.58, 1.29, 0.09], [9.09, 7.12, 3.57], [1.91, 0.17, 2.83], [5.15, 8.62, 8.35], [6.52, 2.18, 1.34], [4.48, 4.99, 0.11], [6.57, 3.07, 5.08], [3.59, 3.26, 7.06], [1.12, 2.44, 4.48], [5.23, 9.0, 2.27], [2.12, 3.0, 5.22], [0.78, 0.77, 6.43], [4.08, 1.96, 1.81], [8.18, 1.26, 4.7], [2.76, 4.11, 4.53], [6.18, 8.24, 7.44]], "H": [[7.29, 5.53, 2.27], [6.55, 6.6, 3.37], [8.05, 1.84, 3.8], [6.69, 6.67, 8.73], [5.15, 7.14, 3.23], [4.5, 5.16, 3.38], [5.82, 1.84, 7.37], [2.0, 3.49, 8.94], [7.29, 7.57, 2.15], [6.69, 1.6, 2.24], [7.47, 0.68, 0.11], [3.57, 0.01, 0.97], [8.06, 7.55, 8.15], [6.57, 5.49, 6.57], [3.44, 0.51, 6.44], [5.6, 6.53, 4.88], [6.81, 4.98, 3.87], [8.23, 5.59, 7.1], [3.24, 8.28, 7.55], [5.22, 8.72, 4.35], [8.48, 6.0, 0.97], [2.94, 0.29, 3.1], [2.45, 3.24, 2.03], [8.83, 1.24, 2.47], [6.69, 5.13, 0.61], [4.76, 5.04, 7.05], [0.76, 6.16, 6.67], [8.12, 4.11, 6.94], [3.52, 0.92, 4.78], [6.49, 1.17, 5.87], [1.99, 4.77, 4.23], [5.33, 0.47, 3.14], [6.21, 8.79, 1.92], [6.14, 4.16, 7.51], [7.32, 8.16, 0.53], [0.26, 3.22, 6.25], [0.39, 7.73, 8.37], [0.42, 3.61, 0.79], [1.54, 6.42, 4.76], [4.28, 1.75, 8.27], [1.7, 4.71, 6.96], [1.71, 8.19, 7.27], [2.6, 7.36, 2.53], [5.1, 5.54, 8.56], [7.15, 3.39, 4.22], [7.04, 9.06, 3.52], [4.11, 1.84, 2.88], [0.41, 7.86, 6.16], [2.16, 5.56, 0.1], [0.65, 4.84, 5.31], [3.49, 5.06, 8.83], [5.28, 4.03, 2.29], [8.32, 8.9, 1.76], [4.98, 6.7, 6.44], [5.54, 1.66, 4.0], [4.15, 6.84, 7.84], [0.52, 5.12, 8.94], [6.42, 3.93, 5.72], [1.47, 5.0, 1.46], [8.08, 4.63, 8.86], [0.2, 3.4, 7.97], [3.74, 8.02, 3.31], [0.38, 0.32, 0.39], [4.65, 2.26, 5.38], [8.92, 2.15, 0.13], [2.35, 5.51, 2.82], [7.49, 3.71, 2.26], [8.7, 4.54, 2.54], [8.05, 9.11, 6.91], [8.29, 4.26, 4.87], [3.19, 3.78, 3.58], [4.79, 3.25, 3.92], [8.89, 0.57, 8.25], [2.46, 6.28, 6.99]]}}, "density": {"method": "It's an input.", "g_per_cm3": 2.17}, "pressure": {"method": "The static pressure at that density, in r²SCAN+rVV10 by our DFT code.", "known_error": "It was within 1.5 GPa of VASP's in 19 films. It depends on the quench, and isn't a prediction of a deposited film's stress.", "caution": "Some of these results are doubtful; see the notes after them.", "gpa": 25.5, "notes_on_the_results": {"caution": ["At this density the quenched network is strongly compressed, so the values below aren't those of a film that is free of stress."]}}, "thermal_conductivity": {"method": "Calculated by the harmonic theory of Allen and Feldman, in r²SCAN+rVV10 without spin, by our plane-wave PAW DFT code. That relaxed the cell's atoms again at its volume, to 0.003 eV/Å, and found its force constants by perturbation theory, at 500 eV and the k-point (¼, ¼, ¼). They were interpolated to 4×4×4 wavevectors. The long-ranged forces of the Born charges are left out in this cell, where the filled and empty levels at that k-point, which may be a defect's, lie within 0.5 eV, and the levels there are smeared by 0.05 eV. A mode's diffusivity sums its couplings to the others by the heat flux, and we gave that sum's delta function a Gaussian's standard deviation of 2.6 meV, which is four spacings of the lower half of the modes. The modes have Bose–Einstein statistics, and the structure is frozen at every temperature. Anharmonicity, the long free paths of sound waves, any electrons' heat and a film's interfaces are left out.", "known_error": "It failed its check, and can read far too low. For 17 films of silicon nitride, silicon and carbon at room temperature, it gave a median 0.7 of the measured value, and 0.4 to 1.0 for eight in ten. It told them apart no better than one constant does. Hydrogenated silicon came out at a third of the measured value, and a bulk diamond-like carbon at under a tenth. Three carbon films read 0.8 to 1.5 at room temperature, and 0.4 to 0.9 at 100 K.", "cautions": ["Some of these results are doubtful; see the notes after them."], "at_300_k_w_per_m_k": 1.26, "along_x_y_and_z_at_300_k_w_per_m_k": [1.22, 1.32, 1.25], "by_temperature_w_per_m_k": {"100 K": 0.397, "150 K": 0.671, "200 K": 0.905, "250 K": 1.1, "300 K": 1.26, "400 K": 1.51, "500 K": 1.69, "600 K": 1.81}, "notes_on_the_results": {"cautions": ["In this cell, halving or doubling the Gaussian changes the value at 100 K by 19%."]}}, "run_times": ["r²SCAN+rVV10 relaxation, perturbation theory and Allen–Feldman sums in our DFT code (151 atoms): 463 s on 16 vCPUs (AMD EPYC)."]}